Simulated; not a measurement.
{"formula": "TiSn2O4", "space_group": "P4_2/mbc", "property": "Bader charges", "method": {"name": "r²SCAN, with Bader's analysis of the density", "program": "our DFT code", "known_error": "In our tests on over 100 crystals, our DFT code's and VASP's mean charges of an element differed by 0.01 e in the median, and by about 0.3 e at most, in perchlorates, where our DFT code's match a calculation with all the electrons."}, "notes": ["A Bader charge is not an oxidation state: in a salt it's usually smaller, and in an alloy it also counts how the atoms share the space.", "Our own script averages the atoms' charges, and gives any maximum of the density on a bond between two like atoms of a non-metal or metalloid to those atoms.", "The values leave out spin–orbit coupling.", "The remaining notes are on the crystal's structure and ground state.", "The gap in r²SCAN is typically 20 to 30% too narrow, by our tests."], "values": {"mean_charges_e": {"Ti": 2.32, "Sn": 1.41, "O": -1.29}, "mean_basin_volumes_Å3": {"Ti": 6.9, "Sn": 23.2, "O": 13.6}}, "structure": {"cell": {"a": 8.533, "c": 5.923}, "sites": [["Ti", "4d", 0, 0.5, 0.25], ["Sn", "8h", 0.148, 0.1633, 0], ["O", "8g", 0.3366, 0.8366, 0.25], ["O", "8h", 0.0979, 0.6192, 0]], "relaxed_in": "r²SCAN", "starting_structure": "a calculated one from the Materials Project"}, "ground_state": {"method": "r²SCAN", "program": "our DFT code", "energy_above_hull_meV_per_atom": 22, "magnetic_order": "none"}, "run_times": {"this_property": ["Our DFT code, r²SCAN single point with Bader charges (28 atoms, 90 k-points): 57 s on 4 vCPUs (AMD EPYC)."]}}